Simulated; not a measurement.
{"material": "amorphous La₀.₉Mg₀.₁O₁.₄₅ on GaN", "family": "amorphous insulators on GaN and silicon carbide", "design": {"channel": "GaN", "host": "La", "guest": "Mg", "share": 0.1, "nitrogen": 0}, "what": "one periodic stack of amorphous La₀.₉Mg₀.₁O₁.₄₅ and GaN(0001), with two interfaces", "formula": "Ga120La36Mg4H18N120O67", "method": "Quenched from the melt with the learned potential PET-MAD, and partly relaxed in r²SCAN with the channel's inner planes held. The barriers use this stack's line-up, HSE06 edges for the channel, and dielectric-dependent PBE0 edges for the vibrating glass. The channel is two mirrored halves, whose backs are capped with hydrogen and face each other across a gap.", "check_against_measurements": {"summary": "Barriers for holes were compared with 18 photoemission values from three groups, mostly of simple oxides on GaN. A change of insulator within one group's values was 0.63 eV off, against 1.03 eV for predicting no change, but among the metal oxides alone it was hardly better than predicting no change. Barriers for electrons failed the same check (1.6 eV off, no better than no change), and oxynitrides, the interface's own dipole and the other properties are unchecked.", "properties": {"barrier for holes": {"bar": "missed, with an error in a change of 0.63 eV, where 0.5 was allowed and predicting no change gives 1.03", "least_change_taken_as_resolved": "0.65 eV"}}, "failed": {"barrier for electrons": "an error in a change of 1.63 eV, against a bar of 0.50 and 1.60 for predicting no change"}}, "known_limit": "Against 12 measured cases on GaN and SiC, ten of this method's conduction edges were within about 0.8 eV, as often high as low. MgO's was about 3 eV too low, and that of an oxide of Al and Ti 1.5 eV too high. So a change in the barrier for electrons between insulators was no better than predicting none.", "caveats": ["By our own rule, a cell is partly crystallised if its cations' strongest Bragg peak is over half a perfect crystal's. Glassy ones have 0.15 to 0.4 of it, and some lie between.", "The hybrid's gaps of these glasses can miss those of real films by about 2 eV either way. Silica's is 9.9 eV against a measured 8.9 (Afanas'ev and Stesmans, 2000), and MgO's barriers on GaN are 2.3 eV for holes and 0.1 for electrons, against a measured 1.2 and 2.8 (Supardan and colleagues, 2019)."], "against_photoemission": "This very pair wasn't compared. In the check's La₂O₃ on GaN, the barrier for holes is 0.97 eV below one group's measured value. This design may miss by another amount.", "quench_ps": 13.8, "partly_crystallised": false, "strongest_bragg_peak_of_the_cations": 0.261, "barriers_ev": {"electrons": 1.916, "holes": 0.09}, "r2scan_gap_at_one_k_point_ev": 1.671, "largest_force_left_ev_angstrom": 0.328, "structure_from_learned_potential": {"lattice_angstrom": [[9.567, 5.524, 0.0], [-9.567, 5.524, 0.0], [0.0, 0.0, 47.756]], "sites_fractional": [["Ga", 0.005, 0.5033, 0.5893], ["Ga", 0.1655, 0.8366, 0.5902], ["Ga", 0.9956, 0.9916, 0.5869], ["Ga", 0.1601, 0.321, 0.5885], ["Ga", 0.3314, 0.6706, 0.5874], ["Ga", 0.3449, 0.1761, 0.5899], ["Ga", 0.5072, 0.5092, 0.5888], ["Ga", 0.6666, 0.8434, 0.5876], ["Ga", 0.4986, 0.9983, 0.5777], ["Ga", 0.6728, 0.3304, 0.5887], ["Ga", 0.8344, 0.6627, 0.5904], ["Ga", 0.8351, 0.1647, 0.5774], ["N", 0.1664, 0.6708, 0.5745], ["N", 0.3341, 0.0042, 0.5747], ["N", 0.1689, 0.1602, 0.5749], ["N", 0.3298, 0.4971, 0.5763], ["N", 0.4983, 0.8313, 0.5721], ["N", 0.5094, 0.3407, 0.5751], ["N", 0.6725, 0.6763, 0.5753], ["N", 0.8354, 0.9994, 0.5719], ["N", 0.6673, 0.1647, 0.5719], ["N", 0.8361, 0.4979, 0.5751], ["N", 0.998, 0.8272, 0.5742], ["N", 0.0014, 0.3343, 0.5738], ["Ga", 0.1664, 0.6678, 0.5337], ["Ga", 0.3293, 0.0002, 0.5327], ["Ga", 0.1671, 0.1657, 0.5337], ["Ga", 0.3334, 0.4995, 0.5341], ["Ga", 0.4998, 0.8303, 0.5314], ["Ga", 0.5011, 0.3346, 0.5339], ["Ga", 0.6684, 0.6675, 0.534], ["Ga", 0.8337, 0.9971, 0.5313], ["Ga", 0.6667, 0.1689, 0.5304], ["Ga", 0.8342, 0.5008, 0.534], ["Ga", 0.9992, 0.8312, 0.5336], ["Ga", 0.0036, 0.3371, 0.5322], ["N", 0.0, 0.5, 0.5197], ["N", 0.1667, 0.8333, 0.5197], ["N", 0.0, 0.0, 0.5197], ["N", 0.1667, 0.3333, 0.5197], ["N", 0.3333, 0.6667, 0.5197], ["N", 0.3333, 0.1667, 0.5197], ["N", 0.5, 0.5, 0.5197], ["N", 0.6667, 0.8333, 0.5197], ["N", 0.5, 0.0, 0.5197], ["N", 0.6667, 0.3333, 0.5197], ["N", 0.8333, 0.6667, 0.5197], ["N", 0.8333, 0.1667, 0.5197], ["Ga", 0.0, 0.5, 0.4787], ["Ga", 0.1667, 0.8333, 0.4787], ["Ga", 0.0, 0.0, 0.4787], ["Ga", 0.1667, 0.3333, 0.4787], ["Ga", 0.3333, 0.6667, 0.4787], ["Ga", 0.3333, 0.1667, 0.4787], ["Ga", 0.5, 0.5, 0.4787], ["Ga", 0.6667, 0.8333, 0.4787], ["Ga", 0.5, 0.0, 0.4787], ["Ga", 0.6667, 0.3333, 0.4787], ["Ga", 0.8333, 0.6667, 0.4787], ["Ga", 0.8333, 0.1667, 0.4787], ["N", 0.1667, 0.6667, 0.4653], ["N", 0.3333, 1.0, 0.4653], ["N", 0.1667, 0.1667, 0.4653], ["N", 0.3333, 0.5, 0.4653], ["N", 0.5, 0.8333, 0.4653], ["N", 0.5, 0.3333, 0.4653], ["N", 0.6667, 0.6667, 0.4653], ["N", 0.8333, 1.0, 0.4653], ["N", 0.6667, 0.1667, 0.4653], ["N", 0.8333, 0.5, 0.4653], ["N", 0.0, 0.8333, 0.4653], ["N", 1.0, 0.3333, 0.4653], ["Ga", 0.1667, 0.6667, 0.4244], ["Ga", 0.3333, 1.0, 0.4244], ["Ga", 0.1667, 0.1667, 0.4244], ["Ga", 0.3333, 0.5, 0.4244], ["Ga", 0.5, 0.8333, 0.4244], ["Ga", 0.5, 0.3333, 0.4244], ["Ga", 0.6667, 0.6667, 0.4244], ["Ga", 0.8333, 1.0, 0.4244], ["Ga", 0.6667, 0.1667, 0.4244], ["Ga", 0.8333, 0.5, 0.4244], ["Ga", 0.0, 0.8333, 0.4244], ["Ga", 1.0, 0.3333, 0.4244], ["N", 0.0, 0.5, 0.411], ["N", 0.1667, 0.8333, 0.411], ["N", 0.0, 0.0, 0.411], ["N", 0.1667, 0.3333, 0.411], ["N", 0.3333, 0.6667, 0.411], ["N", 0.3333, 0.1667, 0.411], ["N", 0.5, 0.5, 0.411], ["N", 0.6667, 0.8333, 0.411], ["N", 0.5, 0.0, 0.411], ["N", 0.6667, 0.3333, 0.411], ["N", 0.8333, 0.6667, 0.411], ["N", 0.8333, 0.1667, 0.411], ["Ga", 0.0, 0.5, 0.37], ["Ga", 0.1667, 0.8333, 0.37], ["Ga", 0.0, 0.0, 0.37], ["Ga", 0.1667, 0.3333, 0.37], ["Ga", 0.3333, 0.6667, 0.37], ["Ga", 0.3333, 0.1667, 0.37], ["Ga", 0.5, 0.5, 0.37], ["Ga", 0.6667, 0.8333, 0.37], ["Ga", 0.5, 0.0, 0.37], ["Ga", 0.6667, 0.3333, 0.37], ["Ga", 0.8333, 0.6667, 0.37], ["Ga", 0.8333, 0.1667, 0.37], ["N", 0.1667, 0.6667, 0.3566], ["N", 0.3333, 1.0, 0.3566], ["N", 0.1667, 0.1667, 0.3566], ["N", 0.3333, 0.5, 0.3566], ["N", 0.5, 0.8333, 0.3566], ["N", 0.5, 0.3333, 0.3566], ["N", 0.6667, 0.6667, 0.3566], ["N", 0.8333, 1.0, 0.3566], ["N", 0.6667, 0.1667, 0.3566], ["N", 0.8333, 0.5, 0.3566], ["N", 0.0, 0.8333, 0.3566], ["N", 1.0, 0.3333, 0.3566], ["H", 0.3333, 1.0, 0.3352], ["H", 0.1667, 0.1667, 0.3352], ["H", 0.3333, 0.5, 0.3352], ["H", 0.5, 0.8333, 0.3352], ["H", 0.6667, 0.6667, 0.3352], ["H", 0.6667, 0.1667, 0.3352], ["H", 0.8333, 0.5, 0.3352], ["H", 0.0, 0.8333, 0.3352], ["H", 1.0, 0.3333, 0.3352], ["Ga", 0.0012, 0.4989, 0.9996], ["Ga", 0.1872, 0.8322, 0.0037], ["Ga", 0.0084, 0.9951, 0.0005], ["Ga", 0.17, 0.3406, 0.996], ["Ga", 0.3379, 0.6685, 0.005], ["Ga", 0.3334, 0.1722, 0.9998], ["Ga", 0.5157, 0.5032, 0.9987], ["Ga", 0.6763, 0.8332, 0.9985], ["Ga", 0.4807, 0.9839, 0.0004], ["Ga", 0.6619, 0.3199, 0.9994], ["Ga", 0.837, 0.667, 0.0106], ["Ga", 0.8323, 0.1576, 0.9969], ["N", 0.1679, 0.6584, 0.0155], ["N", 0.3342, 0.0105, 0.0162], ["N", 0.1671, 0.1725, 0.0121], ["N", 0.3431, 0.5017, 0.0118], ["N", 0.5079, 0.8325, 0.0131], ["N", 0.5028, 0.3328, 0.0133], ["N", 0.6715, 0.6702, 0.0156], ["N", 0.8409, 0.9973, 0.0129], ["N", 0.6605, 0.1518, 0.0116], ["N", 0.8301, 0.4933, 0.0132], ["N", 0.0122, 0.8287, 0.0147], ["N", 0.998, 0.3303, 0.0113], ["Ga", 0.1658, 0.6649, 0.0561], ["Ga", 0.3347, 0.003, 0.056], ["Ga", 0.1673, 0.1685, 0.0536], ["Ga", 0.3341, 0.4982, 0.054], ["Ga", 0.5024, 0.8346, 0.0549], ["Ga", 0.5002, 0.333, 0.0541], ["Ga", 0.6641, 0.6671, 0.056], ["Ga", 0.8341, 0.0001, 0.0538], ["Ga", 0.6664, 0.1643, 0.0535], ["Ga", 0.8327, 0.496, 0.0553], ["Ga", 0.0036, 0.8359, 0.0561], ["Ga", 0.9999, 0.3317, 0.0531], ["N", 0.0, 0.5, 0.0678], ["N", 0.1667, 0.8333, 0.0678], ["N", 0.0, 0.0, 0.0678], ["N", 0.1667, 0.3333, 0.0678], ["N", 0.3333, 0.6667, 0.0678], ["N", 0.3333, 0.1667, 0.0678], ["N", 0.5, 0.5, 0.0678], ["N", 0.6667, 0.8333, 0.0678], ["N", 0.5, 0.0, 0.0678], ["N", 0.6667, 0.3333, 0.0678], ["N", 0.8333, 0.6667, 0.0678], ["N", 0.8333, 0.1667, 0.0678], ["Ga", 0.0, 0.5, 0.1088], ["Ga", 0.1667, 0.8333, 0.1088], ["Ga", 0.0, 0.0, 0.1088], ["Ga", 0.1667, 0.3333, 0.1088], ["Ga", 0.3333, 0.6667, 0.1088], ["Ga", 0.3333, 0.1667, 0.1088], ["Ga", 0.5, 0.5, 0.1088], ["Ga", 0.6667, 0.8333, 0.1088], ["Ga", 0.5, 0.0, 0.1088], ["Ga", 0.6667, 0.3333, 0.1088], ["Ga", 0.8333, 0.6667, 0.1088], ["Ga", 0.8333, 0.1667, 0.1088], ["N", 0.1667, 0.6667, 0.1222], ["N", 0.3333, 1.0, 0.1222], ["N", 0.1667, 0.1667, 0.1222], ["N", 0.3333, 0.5, 0.1222], ["N", 0.5, 0.8333, 0.1222], ["N", 0.5, 0.3333, 0.1222], ["N", 0.6667, 0.6667, 0.1222], ["N", 0.8333, 1.0, 0.1222], ["N", 0.6667, 0.1667, 0.1222], ["N", 0.8333, 0.5, 0.1222], ["N", 0.0, 0.8333, 0.1222], ["N", 1.0, 0.3333, 0.1222], ["Ga", 0.1667, 0.6667, 0.1632], ["Ga", 0.3333, 1.0, 0.1632], ["Ga", 0.1667, 0.1667, 0.1632], ["Ga", 0.3333, 0.5, 0.1632], ["Ga", 0.5, 0.8333, 0.1632], ["Ga", 0.5, 0.3333, 0.1632], ["Ga", 0.6667, 0.6667, 0.1632], ["Ga", 0.8333, 1.0, 0.1632], ["Ga", 0.6667, 0.1667, 0.1632], ["Ga", 0.8333, 0.5, 0.1632], ["Ga", 0.0, 0.8333, 0.1632], ["Ga", 1.0, 0.3333, 0.1632], ["N", 0.0, 0.5, 0.1766], ["N", 0.1667, 0.8333, 0.1766], ["N", 0.0, 0.0, 0.1766], ["N", 0.1667, 0.3333, 0.1766], ["N", 0.3333, 0.6667, 0.1766], ["N", 0.3333, 0.1667, 0.1766], ["N", 0.5, 0.5, 0.1766], ["N", 0.6667, 0.8333, 0.1766], ["N", 0.5, 0.0, 0.1766], ["N", 0.6667, 0.3333, 0.1766], ["N", 0.8333, 0.6667, 0.1766], ["N", 0.8333, 0.1667, 0.1766], ["Ga", 0.0, 0.5, 0.2175], ["Ga", 0.1667, 0.8333, 0.2175], ["Ga", 0.0, 0.0, 0.2175], ["Ga", 0.1667, 0.3333, 0.2175], ["Ga", 0.3333, 0.6667, 0.2175], ["Ga", 0.3333, 0.1667, 0.2175], ["Ga", 0.5, 0.5, 0.2175], ["Ga", 0.6667, 0.8333, 0.2175], ["Ga", 0.5, 0.0, 0.2175], ["Ga", 0.6667, 0.3333, 0.2175], ["Ga", 0.8333, 0.6667, 0.2175], ["Ga", 0.8333, 0.1667, 0.2175], ["N", 0.1667, 0.6667, 0.2309], ["N", 0.3333, 1.0, 0.2309], ["N", 0.1667, 0.1667, 0.2309], ["N", 0.3333, 0.5, 0.2309], ["N", 0.5, 0.8333, 0.2309], ["N", 0.5, 0.3333, 0.2309], ["N", 0.6667, 0.6667, 0.2309], ["N", 0.8333, 1.0, 0.2309], ["N", 0.6667, 0.1667, 0.2309], ["N", 0.8333, 0.5, 0.2309], ["N", 0.0, 0.8333, 0.2309], ["N", 1.0, 0.3333, 0.2309], ["H", 0.3333, 1.0, 0.2523], ["H", 0.1667, 0.1667, 0.2523], ["H", 0.3333, 0.5, 0.2523], ["H", 0.5, 0.8333, 0.2523], ["H", 0.6667, 0.6667, 0.2523], ["H", 0.6667, 0.1667, 0.2523], ["H", 0.8333, 0.5, 0.2523], ["H", 0.0, 0.8333, 0.2523], ["H", 1.0, 0.3333, 0.2523], ["O", 0.962, 0.9064, 0.8502], ["La", 0.4151, 0.1121, 0.7771], ["La", 0.8829, 0.9707, 0.932], ["O", 0.9785, 0.0441, 0.75], ["La", 0.6361, 0.4137, 0.8786], ["O", 0.8235, 0.6382, 0.6294], ["O", 0.8938, 0.2331, 0.7296], ["O", 0.3573, 0.7122, 0.7459], ["O", 0.4877, 0.3806, 0.9151], ["La", 0.7268, 0.8734, 0.8577], ["O", 0.641, 0.0101, 0.7512], ["O", 0.1302, 0.0376, 0.907], ["O", 0.025, 0.4923, 0.6272], ["O", 0.7244, 0.6971, 0.7905], ["La", 0.1033, 0.5033, 0.9228], ["La", 0.2364, 0.2745, 0.921], ["O", 0.6243, 0.4551, 0.7069], ["La", 0.1094, 0.6475, 0.7597], ["O", 0.2554, 0.9147, 0.7478], ["O", 0.6468, 0.0926, 0.6852], ["O", 0.4845, 0.1792, 0.7306], ["La", 0.1057, 0.2817, 0.7105], ["O", 0.6744, 0.8985, 0.9052], ["La", 0.5542, 0.8063, 0.7803], ["Mg", 0.4128, 0.3006, 0.7128], ["O", 0.0275, 0.95, 0.9641], ["O", 0.1154, 0.6824, 0.8074], ["O", 0.4487, 0.9467, 0.8032], ["O", 0.3218, 0.3841, 0.7378], ["La", 0.6066, 0.5103, 0.8165], ["O", 0.6438, 0.7563, 0.7366], ["La", 0.971, 0.923, 0.7954], ["O", 0.9444, 0.8096, 0.6839], ["O", 0.418, 0.5603, 0.8108], ["O", 0.2859, 0.841, 0.6819], ["Mg", 0.5039, 0.2448, 0.9399], ["La", 0.0872, 0.9404, 0.7222], ["O", 0.5658, 0.7972, 0.6803], ["O", 0.2225, 0.3045, 0.8705], ["O", 0.8693, 0.4943, 0.7488], ["O", 0.0899, 0.4682, 0.8635], ["La", 0.9946, 0.7466, 0.875], ["La", 0.8735, 0.1746, 0.7773], ["O", 0.3475, 0.7048, 0.6252], ["La", 0.3903, 0.8583, 0.8934], ["O", 0.2144, 0.0001, 0.8072], ["La", 0.8695, 0.2705, 0.6497], ["La", 0.5658, 0.652, 0.9249], ["O", 0.3315, 0.1668, 0.9608], ["O", 0.4877, 0.8213, 0.8557], ["O", 0.5254, 0.5391, 0.627], ["La", 0.756, 0.6242, 0.7437], ["La", 0.7615, 0.9881, 0.7119], ["O", 0.3703, 0.2021, 0.628], ["La", 0.6158, 0.0981, 0.8353], ["La", 0.7492, 0.1769, 0.918], ["O", 0.8221, 0.4184, 0.9095], ["La", 0.2969, 0.4933, 0.6463], ["O", 0.066, 0.4136, 0.7842], ["La", 0.5887, 0.4037, 0.6534], ["La", 0.7708, 0.8004, 0.6505], ["O", 0.0078, 0.5498, 0.9629], ["La", 0.8074, 0.5477, 0.9459], ["La", 0.4287, 0.9384, 0.7197], ["O", 0.1452, 0.7354, 0.9119], ["O", 0.325, 0.8593, 0.9741], ["Mg", 0.0162, 0.2652, 0.8707], ["O", 0.4893, 0.0811, 0.9179], ["O", 0.1981, 0.4974, 0.689], ["O", 0.8292, 0.1291, 0.9592], ["O", 0.6643, 0.9051, 0.6234], ["O", 0.2216, 0.1432, 0.6982], ["O", 0.9772, 0.778, 0.7581], ["La", 0.9618, 0.4663, 0.824], ["O", 0.1289, 0.284, 0.6266], ["O", 0.1668, 0.8607, 0.6279], ["La", 0.3412, 0.5534, 0.8567], ["O", 0.5769, 0.5942, 0.8646], ["O", 0.6747, 0.3112, 0.961], ["O", 0.086, 0.1666, 0.8102], ["O", 0.0043, 0.2512, 0.9118], ["La", 0.4332, 0.6042, 0.7122], ["La", 0.2086, 0.9389, 0.9396], ["O", 0.5892, 0.5262, 0.9636], ["O", 0.4485, 0.3266, 0.7912], ["O", 0.3451, 0.6169, 0.9072], ["O", 0.9473, 0.1177, 0.678], ["O", 0.954, 0.9605, 0.6242], ["O", 0.3989, 0.4079, 0.6776], ["O", 0.5056, 0.2335, 0.8496], ["O", 0.7422, 0.9667, 0.8107], ["O", 0.8259, 0.5527, 0.8474], ["O", 0.1956, 0.39, 0.9588], ["La", 0.2215, 0.1068, 0.8498], ["O", 0.7579, 0.2627, 0.8056], ["La", 0.253, 0.362, 0.7851], ["La", 0.4796, 0.9084, 0.6505], ["La", 0.7347, 0.3125, 0.7178], ["O", 0.6879, 0.8172, 0.9609], ["O", 0.856, 0.4231, 0.6766], ["O", 0.8037, 0.1418, 0.8668], ["Mg", 0.262, 0.8588, 0.8207], ["La", 0.0477, 0.675, 0.6591], ["La", 0.1546, 0.0903, 0.6504], ["O", 0.8155, 0.7133, 0.9127], ["O", 0.684, 0.2848, 0.6253], ["O", 0.2422, 0.8917, 0.8609]]}, "structure_after_r2scan": {"lattice_angstrom": [[9.567, 5.524, 0.0], [-9.567, 5.524, 0.0], [0.0, 0.0, 47.756]], "sites_fractional": [["Ga", 0.002, 0.5016, 0.5893], ["Ga", 0.1673, 0.8361, 0.5906], ["Ga", 0.0006, 0.9954, 0.5876], ["Ga", 0.1603, 0.3206, 0.588], ["Ga", 0.3315, 0.6707, 0.5872], ["Ga", 0.3447, 0.174, 0.5894], ["Ga", 0.5048, 0.5086, 0.5884], ["Ga", 0.667, 0.844, 0.5882], ["Ga", 0.5004, 0.9985, 0.579], ["Ga", 0.671, 0.3328, 0.5883], ["Ga", 0.8335, 0.6658, 0.5911], ["Ga", 0.8342, 0.1621, 0.5797], ["N", 0.1649, 0.6691, 0.5744], ["N", 0.3351, 0.0027, 0.5743], ["N", 0.1711, 0.1617, 0.5743], ["N", 0.3287, 0.4973, 0.5756], ["N", 0.4991, 0.8317, 0.572], ["N", 0.508, 0.3409, 0.5746], ["N", 0.671, 0.6765, 0.5752], ["N", 0.8376, 0.9994, 0.5722], ["N", 0.6683, 0.1659, 0.5724], ["N", 0.8349, 0.5002, 0.575], ["N", 0.9998, 0.8291, 0.5747], ["N", 0.9997, 0.3327, 0.5739], ["Ga", 0.1659, 0.6676, 0.534], ["Ga", 0.33, 0.9999, 0.533], ["Ga", 0.1672, 0.1656, 0.5337], ["Ga", 0.333, 0.4994, 0.5342], ["Ga", 0.4999, 0.8308, 0.5318], ["Ga", 0.5009, 0.3348, 0.5339], ["Ga", 0.6684, 0.6679, 0.5344], ["Ga", 0.8342, 0.9977, 0.532], ["Ga", 0.6671, 0.1687, 0.5312], ["Ga", 0.8342, 0.5014, 0.5343], ["Ga", 0.9994, 0.8315, 0.5343], ["Ga", 0.0025, 0.3361, 0.5327], ["N", 0.0, 0.5, 0.5197], ["N", 0.1667, 0.8333, 0.5197], ["N", 0.0, 0.0, 0.5197], ["N", 0.1667, 0.3333, 0.5197], ["N", 0.3333, 0.6667, 0.5197], ["N", 0.3333, 0.1667, 0.5197], ["N", 0.5, 0.5, 0.5197], ["N", 0.6667, 0.8333, 0.5197], ["N", 0.5, 0.0, 0.5197], ["N", 0.6667, 0.3333, 0.5197], ["N", 0.8333, 0.6667, 0.5197], ["N", 0.8333, 0.1667, 0.5197], ["Ga", 0.0, 0.5, 0.4787], ["Ga", 0.1667, 0.8333, 0.4787], ["Ga", 0.0, 0.0, 0.4787], ["Ga", 0.1667, 0.3333, 0.4787], ["Ga", 0.3333, 0.6667, 0.4787], ["Ga", 0.3333, 0.1667, 0.4787], ["Ga", 0.5, 0.5, 0.4787], ["Ga", 0.6667, 0.8333, 0.4787], ["Ga", 0.5, 0.0, 0.4787], ["Ga", 0.6667, 0.3333, 0.4787], ["Ga", 0.8333, 0.6667, 0.4787], ["Ga", 0.8333, 0.1667, 0.4787], ["N", 0.1667, 0.6667, 0.4653], ["N", 0.3333, 1.0, 0.4653], ["N", 0.1667, 0.1667, 0.4653], ["N", 0.3333, 0.5, 0.4653], ["N", 0.5, 0.8333, 0.4653], ["N", 0.5, 0.3333, 0.4653], ["N", 0.6667, 0.6667, 0.4653], ["N", 0.8333, 1.0, 0.4653], ["N", 0.6667, 0.1667, 0.4653], ["N", 0.8333, 0.5, 0.4653], ["N", 0.0, 0.8333, 0.4653], ["N", 1.0, 0.3333, 0.4653], ["Ga", 0.1667, 0.6667, 0.4244], ["Ga", 0.3333, 1.0, 0.4244], ["Ga", 0.1667, 0.1667, 0.4244], ["Ga", 0.3333, 0.5, 0.4244], ["Ga", 0.5, 0.8333, 0.4244], ["Ga", 0.5, 0.3333, 0.4244], ["Ga", 0.6667, 0.6667, 0.4244], ["Ga", 0.8333, 1.0, 0.4244], ["Ga", 0.6667, 0.1667, 0.4244], ["Ga", 0.8333, 0.5, 0.4244], ["Ga", 0.0, 0.8333, 0.4244], ["Ga", 1.0, 0.3333, 0.4244], ["N", 0.0, 0.5, 0.411], ["N", 0.1667, 0.8333, 0.411], ["N", 0.0, 0.0, 0.411], ["N", 0.1667, 0.3333, 0.411], ["N", 0.3333, 0.6667, 0.411], ["N", 0.3333, 0.1667, 0.411], ["N", 0.5, 0.5, 0.411], ["N", 0.6667, 0.8333, 0.411], ["N", 0.5, 0.0, 0.411], ["N", 0.6667, 0.3333, 0.411], ["N", 0.8333, 0.6667, 0.411], ["N", 0.8333, 0.1667, 0.411], ["Ga", 0.0, 0.5, 0.37], ["Ga", 0.1667, 0.8333, 0.37], ["Ga", 0.0, 0.0, 0.37], ["Ga", 0.1667, 0.3333, 0.37], ["Ga", 0.3333, 0.6667, 0.37], ["Ga", 0.3333, 0.1667, 0.37], ["Ga", 0.5, 0.5, 0.37], ["Ga", 0.6667, 0.8333, 0.37], ["Ga", 0.5, 0.0, 0.37], ["Ga", 0.6667, 0.3333, 0.37], ["Ga", 0.8333, 0.6667, 0.37], ["Ga", 0.8333, 0.1667, 0.37], ["N", 0.1667, 0.6667, 0.3566], ["N", 0.3333, 1.0, 0.3566], ["N", 0.1667, 0.1667, 0.3566], ["N", 0.3333, 0.5, 0.3566], ["N", 0.5, 0.8333, 0.3566], ["N", 0.5, 0.3333, 0.3566], ["N", 0.6667, 0.6667, 0.3566], ["N", 0.8333, 1.0, 0.3566], ["N", 0.6667, 0.1667, 0.3566], ["N", 0.8333, 0.5, 0.3566], ["N", 0.0, 0.8333, 0.3566], ["N", 1.0, 0.3333, 0.3566], ["H", 0.3333, 1.0, 0.3352], ["H", 0.1667, 0.1667, 0.3352], ["H", 0.3333, 0.5, 0.3352], ["H", 0.5, 0.8333, 0.3352], ["H", 0.6667, 0.6667, 0.3352], ["H", 0.6667, 0.1667, 0.3352], ["H", 0.8333, 0.5, 0.3352], ["H", 0.0, 0.8333, 0.3352], ["H", 1.0, 0.3333, 0.3352], ["Ga", 0.9968, 0.5008, 0.9991], ["Ga", 0.1859, 0.8342, 0.0019], ["Ga", 0.0014, 0.9955, 0.0001], ["Ga", 0.1654, 0.3426, 0.9965], ["Ga", 0.3341, 0.664, 0.0048], ["Ga", 0.3279, 0.173, 0.0002], ["Ga", 0.5115, 0.5022, 0.9982], ["Ga", 0.6692, 0.833, 0.9981], ["Ga", 0.4757, 0.9859, 0.9991], ["Ga", 0.6588, 0.3224, 0.9989], ["Ga", 0.8363, 0.668, 0.0104], ["Ga", 0.8262, 0.1579, 0.9971], ["N", 0.1669, 0.6608, 0.0148], ["N", 0.3305, 0.011, 0.0162], ["N", 0.1604, 0.1723, 0.0124], ["N", 0.3407, 0.5002, 0.0126], ["N", 0.5007, 0.8329, 0.0128], ["N", 0.4993, 0.3329, 0.0136], ["N", 0.6694, 0.6702, 0.0149], ["N", 0.8346, 0.9964, 0.013], ["N", 0.6558, 0.1535, 0.0117], ["N", 0.8265, 0.4935, 0.014], ["N", 0.0111, 0.8309, 0.0142], ["N", 0.9931, 0.3318, 0.0116], ["Ga", 0.1657, 0.6655, 0.0554], ["Ga", 0.3343, 0.0029, 0.0555], ["Ga", 0.1662, 0.1683, 0.0534], ["Ga", 0.334, 0.498, 0.054], ["Ga", 0.5016, 0.835, 0.0543], ["Ga", 0.5, 0.3329, 0.0539], ["Ga", 0.6638, 0.6671, 0.0554], ["Ga", 0.8334, 0.0, 0.0535], ["Ga", 0.6652, 0.1642, 0.053], ["Ga", 0.8321, 0.4958, 0.0551], ["Ga", 0.0042, 0.8363, 0.0555], ["Ga", 0.999, 0.332, 0.0529], ["N", 0.0, 0.5, 0.0678], ["N", 0.1667, 0.8333, 0.0678], ["N", 0.0, 0.0, 0.0678], ["N", 0.1667, 0.3333, 0.0678], ["N", 0.3333, 0.6667, 0.0678], ["N", 0.3333, 0.1667, 0.0678], ["N", 0.5, 0.5, 0.0678], ["N", 0.6667, 0.8333, 0.0678], ["N", 0.5, 0.0, 0.0678], ["N", 0.6667, 0.3333, 0.0678], ["N", 0.8333, 0.6667, 0.0678], ["N", 0.8333, 0.1667, 0.0678], ["Ga", 0.0, 0.5, 0.1088], ["Ga", 0.1667, 0.8333, 0.1088], ["Ga", 0.0, 0.0, 0.1088], ["Ga", 0.1667, 0.3333, 0.1088], ["Ga", 0.3333, 0.6667, 0.1088], ["Ga", 0.3333, 0.1667, 0.1088], ["Ga", 0.5, 0.5, 0.1088], ["Ga", 0.6667, 0.8333, 0.1088], ["Ga", 0.5, 0.0, 0.1088], ["Ga", 0.6667, 0.3333, 0.1088], ["Ga", 0.8333, 0.6667, 0.1088], ["Ga", 0.8333, 0.1667, 0.1088], ["N", 0.1667, 0.6667, 0.1222], ["N", 0.3333, 1.0, 0.1222], ["N", 0.1667, 0.1667, 0.1222], ["N", 0.3333, 0.5, 0.1222], ["N", 0.5, 0.8333, 0.1222], ["N", 0.5, 0.3333, 0.1222], ["N", 0.6667, 0.6667, 0.1222], ["N", 0.8333, 1.0, 0.1222], ["N", 0.6667, 0.1667, 0.1222], ["N", 0.8333, 0.5, 0.1222], ["N", 0.0, 0.8333, 0.1222], ["N", 1.0, 0.3333, 0.1222], ["Ga", 0.1667, 0.6667, 0.1632], ["Ga", 0.3333, 1.0, 0.1632], ["Ga", 0.1667, 0.1667, 0.1632], ["Ga", 0.3333, 0.5, 0.1632], ["Ga", 0.5, 0.8333, 0.1632], ["Ga", 0.5, 0.3333, 0.1632], ["Ga", 0.6667, 0.6667, 0.1632], ["Ga", 0.8333, 1.0, 0.1632], ["Ga", 0.6667, 0.1667, 0.1632], ["Ga", 0.8333, 0.5, 0.1632], ["Ga", 0.0, 0.8333, 0.1632], ["Ga", 1.0, 0.3333, 0.1632], ["N", 0.0, 0.5, 0.1766], ["N", 0.1667, 0.8333, 0.1766], ["N", 0.0, 0.0, 0.1766], ["N", 0.1667, 0.3333, 0.1766], ["N", 0.3333, 0.6667, 0.1766], ["N", 0.3333, 0.1667, 0.1766], ["N", 0.5, 0.5, 0.1766], ["N", 0.6667, 0.8333, 0.1766], ["N", 0.5, 0.0, 0.1766], ["N", 0.6667, 0.3333, 0.1766], ["N", 0.8333, 0.6667, 0.1766], ["N", 0.8333, 0.1667, 0.1766], ["Ga", 0.0, 0.5, 0.2175], ["Ga", 0.1667, 0.8333, 0.2175], ["Ga", 0.0, 0.0, 0.2175], ["Ga", 0.1667, 0.3333, 0.2175], ["Ga", 0.3333, 0.6667, 0.2175], ["Ga", 0.3333, 0.1667, 0.2175], ["Ga", 0.5, 0.5, 0.2175], ["Ga", 0.6667, 0.8333, 0.2175], ["Ga", 0.5, 0.0, 0.2175], ["Ga", 0.6667, 0.3333, 0.2175], ["Ga", 0.8333, 0.6667, 0.2175], ["Ga", 0.8333, 0.1667, 0.2175], ["N", 0.1667, 0.6667, 0.2309], ["N", 0.3333, 1.0, 0.2309], ["N", 0.1667, 0.1667, 0.2309], ["N", 0.3333, 0.5, 0.2309], ["N", 0.5, 0.8333, 0.2309], ["N", 0.5, 0.3333, 0.2309], ["N", 0.6667, 0.6667, 0.2309], ["N", 0.8333, 1.0, 0.2309], ["N", 0.6667, 0.1667, 0.2309], ["N", 0.8333, 0.5, 0.2309], ["N", 0.0, 0.8333, 0.2309], ["N", 1.0, 0.3333, 0.2309], ["H", 0.3333, 1.0, 0.2523], ["H", 0.1667, 0.1667, 0.2523], ["H", 0.3333, 0.5, 0.2523], ["H", 0.5, 0.8333, 0.2523], ["H", 0.6667, 0.6667, 0.2523], ["H", 0.6667, 0.1667, 0.2523], ["H", 0.8333, 0.5, 0.2523], ["H", 0.0, 0.8333, 0.2523], ["H", 1.0, 0.3333, 0.2523], ["O", 0.9292, 0.9265, 0.8522], ["La", 0.3746, 0.1416, 0.7787], ["La", 0.8513, 0.9668, 0.931], ["O", 0.9141, 0.0399, 0.7509], ["La", 0.5977, 0.4087, 0.8796], ["O", 0.823, 0.6516, 0.6294], ["O", 0.8701, 0.2476, 0.7272], ["O", 0.3086, 0.7241, 0.7487], ["O", 0.4479, 0.3942, 0.9142], ["La", 0.697, 0.8937, 0.8568], ["O", 0.5993, 0.0274, 0.7521], ["O", 0.1004, 0.0517, 0.9077], ["O", 0.011, 0.4865, 0.6271], ["O", 0.6869, 0.734, 0.7986], ["La", 0.0802, 0.5251, 0.9212], ["La", 0.2015, 0.2858, 0.9214], ["O", 0.5939, 0.4686, 0.708], ["La", 0.0589, 0.6646, 0.7628], ["O", 0.2019, 0.9299, 0.7492], ["O", 0.6189, 0.1005, 0.685], ["O", 0.4578, 0.1993, 0.7331], ["La", 0.0726, 0.2715, 0.7088], ["O", 0.6414, 0.9117, 0.9057], ["La", 0.5147, 0.8248, 0.7829], ["Mg", 0.3846, 0.3127, 0.7127], ["O", 0.0026, 0.946, 0.9635], ["O", 0.0637, 0.707, 0.8111], ["O", 0.4089, 0.9706, 0.8037], ["O", 0.285, 0.405, 0.7345], ["La", 0.5696, 0.5327, 0.8201], ["O", 0.5853, 0.7509, 0.7407], ["La", 0.9328, 0.939, 0.7953], ["O", 0.9667, 0.8139, 0.6808], ["O", 0.3769, 0.5807, 0.8122], ["O", 0.2932, 0.8112, 0.6848], ["Mg", 0.4889, 0.2807, 0.9415], ["La", 0.0216, 0.9364, 0.7224], ["O", 0.5642, 0.7974, 0.68], ["O", 0.1822, 0.3186, 0.8713], ["O", 0.8205, 0.496, 0.7516], ["O", 0.0551, 0.4898, 0.8665], ["La", 0.9604, 0.7571, 0.8741], ["La", 0.8444, 0.1993, 0.7776], ["O", 0.3476, 0.7042, 0.6245], ["La", 0.375, 0.8834, 0.8938], ["O", 0.1772, 0.0255, 0.8094], ["La", 0.8458, 0.2829, 0.6525], ["La", 0.5339, 0.6541, 0.9225], ["O", 0.315, 0.1775, 0.9618], ["O", 0.455, 0.84, 0.8556], ["O", 0.5133, 0.5323, 0.6263], ["La", 0.6817, 0.6021, 0.7501], ["La", 0.7174, 0.9857, 0.7152], ["O", 0.3754, 0.1915, 0.6269], ["La", 0.582, 0.1157, 0.835], ["La", 0.725, 0.1917, 0.9201], ["O", 0.7935, 0.4354, 0.9099], ["La", 0.2885, 0.4908, 0.646], ["O", 0.0343, 0.4478, 0.7852], ["La", 0.5826, 0.4107, 0.6543], ["La", 0.7921, 0.8325, 0.6533], ["O", 0.9932, 0.5618, 0.964], ["La", 0.7999, 0.571, 0.9451], ["La", 0.3836, 0.9584, 0.7231], ["O", 0.0942, 0.7446, 0.9136], ["O", 0.3213, 0.8765, 0.9715], ["Mg", 0.9805, 0.2838, 0.8724], ["O", 0.4782, 0.1223, 0.9146], ["O", 0.1538, 0.4776, 0.6852], ["O", 0.808, 0.1227, 0.96], ["O", 0.6705, 0.9213, 0.6226], ["O", 0.1984, 0.1333, 0.7032], ["O", 0.9103, 0.7742, 0.7593], ["La", 0.9244, 0.4816, 0.8259], ["O", 0.1342, 0.2848, 0.6257], ["O", 0.1798, 0.8592, 0.6283], ["La", 0.3045, 0.5701, 0.8577], ["O", 0.5353, 0.6059, 0.8681], ["O", 0.663, 0.3175, 0.9607], ["O", 0.0447, 0.1965, 0.8034], ["O", 0.977, 0.2736, 0.9134], ["La", 0.3801, 0.6334, 0.7128], ["La", 0.1903, 0.957, 0.9381], ["O", 0.569, 0.5131, 0.9622], ["O", 0.4402, 0.3771, 0.786], ["O", 0.319, 0.6431, 0.9075], ["O", 0.9083, 0.0571, 0.6833], ["O", 0.9744, 0.9804, 0.625], ["O", 0.3564, 0.3568, 0.6723], ["O", 0.4564, 0.2518, 0.8471], ["O", 0.703, 0.9993, 0.8126], ["O", 0.7803, 0.5597, 0.8489], ["O", 0.1867, 0.4073, 0.9605], ["La", 0.1919, 0.1218, 0.853], ["O", 0.7269, 0.286, 0.8071], ["La", 0.2228, 0.3985, 0.783], ["La", 0.4754, 0.9069, 0.6519], ["La", 0.7036, 0.3213, 0.7191], ["O", 0.6623, 0.8085, 0.9608], ["O", 0.8187, 0.4328, 0.6763], ["O", 0.7702, 0.1626, 0.8686], ["Mg", 0.2247, 0.8812, 0.822], ["La", 0.0484, 0.6772, 0.6593], ["La", 0.1765, 0.1058, 0.6529], ["O", 0.7853, 0.7253, 0.9122], ["O", 0.6794, 0.2912, 0.625], ["O", 0.2163, 0.9122, 0.8632]]}, "definitions": "The barrier for holes is the channel's valence edge less the insulator's, and that for electrons is the insulator's conduction edge less the channel's. By our own rule, the glass's valence edge passes over one filled level for every 20 anions, which in oxides usually puts it 0.2 to 0.7 eV under the highest, and with nitrogen can put it further. Its conduction edge passes over up to as many empty levels that are spread over fewer than ten atoms.", "run_times": ["r²SCAN and HSE06 on the channel's crystal (4 atoms): 11 s on 16 vCPUs (Intel Xeon).", "melt, quench and vibrations of the glass with PET-MAD, 6 runs (93 atoms): 1,306 to 1,490 s each on 4 vCPUs (AMD EPYC, Intel Xeon).", "r²SCAN relaxation of the glass in the DFT code, 6 runs (93 atoms): 139 to 777 s each on 16 vCPUs (AMD EPYC).", "levels of the glass in the DFT code, once with HSE06 and twice with dielectric-dependent PBE0, 6 runs (93 atoms): 249 to 1,548 s each on 16 vCPUs (AMD EPYC, Intel Xeon).", "melt and quench of the insulator on the channel with PET-MAD, 10 runs (275 atoms): 1,322 to 2,074 s each on 16 vCPUs (AMD EPYC).", "r²SCAN relaxation of the stack in the DFT code, 10 runs (365 atoms): 658 to 1,052 s each on 16 vCPUs (AMD EPYC, Intel Xeon)."]}